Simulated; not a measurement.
{"formula": "ZrTeSe2", "space_group": "P2_1/m", "property": "electric field gradients and quadrupole couplings", "method": {"name": "r²SCAN+rVV10", "program": "dft", "known_error": "In our tests on 74 crystals, 83 quadrupole couplings of various elements lay typically 10% from the measured ones, and within 25% four times in five, though small ones can be far off."}, "notes": ["The gradients are for atoms at rest. Vzz is the tensor's principal value of largest size. A coupling is the size of eQVzz/h, for the isotope's tabulated quadrupole moment Q (Stone, IAEA, INDC(NDS)-0833, 2021). A site's number counts its element's sites in the structure's order.", "Spin–orbit coupling is left out, which can move the gradients at and beside Te. In our tests it moved some heavy elements' by next to nothing, and Bi's in Bi₂Se₃ by over half."], "caution": "Some of these results are doubtful; see the notes after them.", "values": {"sites": {"Zr": {"Vzz_1e21_V_per_m2": 1.29, "asymmetry": 0.63, "Vzz_axis": "towards a neighbouring Se", "isotope": "91Zr", "quadrupole_coupling_size_MHz": 5.5, "highest_NQR_line_MHz": 1.55}, "Te": {"Vzz_1e21_V_per_m2": 79.9, "asymmetry": 0.04}, "Se1": {"Vzz_1e21_V_per_m2": 34.6, "asymmetry": 0.0}, "Se2": {"Vzz_1e21_V_per_m2": -3.8, "asymmetry": 0.87}}}, "structure": {"cell": {"a": 5.464, "b": 3.852, "c": 9.927, "beta": 99.87}, "sites": [["Zr", "2e", 0.2025, 0.25, 0.3494], ["Te", "2e", 0.6365, 0.25, 0.8499], ["Se", "2e", 0.0823, 0.25, 0.7999], ["Se", "2e", 0.731, 0.25, 0.4512]], "relaxed_in": "r²SCAN+rVV10", "starting_structure": "a calculated one from the Open Quantum Materials Database"}, "ground_state": {"method": "r²SCAN+rVV10", "program": "dft", "energy_above_hull_meV_per_atom": 46, "magnetic_order": "none"}, "notes_on_the_results": {"notes": ["At Te, Se1 and Se2, a coarser mesh of k-points may change the gradient by up to a quarter, or by 0.04 × 10²¹ V/m² where it is small.", "Where the asymmetry is near 1, Vzz's sign and axis say little.", "The remaining notes are on the crystal's structure and ground state.", "The ground state's bands, in r²SCAN+rVV10, touch or overlap only slightly, and that functional can close a real gap."]}, "run_times": {"this_property": ["r²SCAN+rVV10 single point with electric field gradients, 2 runs (8 atoms): 18 s (900 k-points) and 30 s (1,980 k-points) on 16 vCPUs (AMD EPYC)."]}}